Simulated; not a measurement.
{"formula": "HgCd2SeS2", "space_group": "Cmc2_1", "property": "point defect", "of": {"defect": "Hg vacancy"}, "method": {"name": "HSE06 supercell at one k-point, with the atoms held where r²SCAN+rVV10 left them after a search in PBEsol, and corrected for its size", "program": "VASP 6.6.1, with our DFT code for the band gap and the permittivities, and pydefect 0.10.1 for the correction", "known_error": "This sort of defect wasn't checked systematically, but donors' levels deeper than 0.1 eV were 0.3 eV from measured ones on average, and anion vacancies' 0.5 eV; it binds localised holes less deeply than our study in r²SCAN, by up to 2 eV in the widest gaps."}, "notes": ["Charges from +4 to −2 were calculated, in a supercell of 48 atoms whose images lie 10.0 Å apart. There, at one mean-value k-point, away from Γ, VASP relaxed 33 defect structures with PBEsol, and then, with r²SCAN+rVV10, the best at each charge that the defect held. A relaxation stops, often at its first step in the second functional, once it is predicted to gain under 4 meV more in the first or 8 meV in the second, and that gain is counted. One that runs out of steps may have up to 50 meV left. The size correction (after Kumagai and Oba) uses a static permittivity of 11.2 to 13.3 by axis.", "At a charge of 0 or above, the vacancy's holes can bond the anions around it in many ways. So further starting structures brought those anions together, or moved one towards the empty site. The most promising new structures, if any, were also relaxed in r²SCAN+rVV10, and count where it finds them clearly lower. A still lower one isn't ruled out.", "The remaining notes are on the crystal's structure and ground state.", "Without spin–orbit coupling, a narrow gap in r²SCAN+rVV10 of a compound of Sb, Te, Hg or Tl can be too wide as well as too narrow."], "caution": "Some of these results are doubtful; see the notes after them.", "values": {"host_band_gap_eV": 1.39, "stable_charges": [2, 0, -2], "transition_levels": [{"charges": "+2/0", "above_valence_band_eV": 0.7, "below_conduction_band_eV": 0.7}, {"charges": "0/-2", "above_valence_band_eV": 0.74, "below_conduction_band_eV": 0.65}]}, "structure": {"cell": {"a": 12.623, "b": 7.278, "c": 6.87}, "sites": [["Hg", "4a", 0, 0.1774, 0], ["Cd", "8b", 0.1722, 0.3383, 0.4831], ["Se", "4a", 0, 0.1718, 0.6115], ["S", "8b", 0.1696, 0.3363, 0.114]], "relaxed_in": "r²SCAN+rVV10", "starting_structure": "a calculated one from the Alexandria database"}, "ground_state": {"method": "r²SCAN+rVV10", "program": "our DFT code", "energy_above_hull_meV_per_atom": 29, "magnetic_order": "none"}, "notes_on_the_results": {"notes": ["VASP then ran HSE06 on eight of the defect's structures and on the perfect cell, with the atoms held. Those are the states that were stable in r²SCAN or might become so, and the hybrid hasn't tested any other charge. The valence-band top is the perfect cell's highest level, moved by r²SCAN's step from its k-point to the true top, and the gap of 1.4 eV is HSE06's by our DFT code. These values leave out spin–orbit coupling, which narrows the ground state's gap by 0.03 eV.", "As the Fermi level rises through the gap, the defect's charge goes from +2 to 0, then −2. (+2/0) lies 0.70 eV above the valence-band top and 0.70 eV below the conduction-band bottom. It takes more than one electron at once (negative U), and there the charge +1 lies 0.45 eV higher. (0/−2) lies 0.74 eV above the valence-band top and 0.65 eV below the conduction-band bottom. It takes more than one electron at once (negative U), and there the charge −1 lies 0.15 eV higher.", "Counting from the valence-band top, the study from r²SCAN+rVV10's energies, in the same gap, has (+2/−1) at 0.50 eV; (−1/−2) at 0.76 eV. That study's energy at a charge of −1 isn't plain r²SCAN's, whose self-interaction tends to spread a carrier. The trapped hole's energy is taken from its orbital, as calculated in the same structure without that carrier.", "At a charge of −2, its 2 nearest S (at first 2.56 Å away) move about 0.15 Å inwards, and its 2 nearest Se (at first 2.66 Å away) move about 0.3 Å inwards. At a charge of 0, one Se atom nearby moves 1.3 Å towards the site, and then has 1 Se at 2.44 Å and 2 Cd at 2.75 Å. At a charge of +2, one Se atom nearby moves 3.3 Å, into the empty site, and then has 1 Se at 2.49 Å and 2 S at 2.49 Å.", "With self-interaction taken out, the study in r²SCAN traps a hole 0.76 eV from the valence-band top, at a charge of −1. Methods can differ by half an eV or more on such a carrier, even on one structure.", "At a charge of +2 it has in effect become Se on Hg's site beside a vacancy of Se. No barrier to that change was calculated, so a plain vacancy may persist, with other levels. Only the nearest neighbours are listed, so longer bonds may be left out."]}, "run_times": {"this_property": ["Our DFT code, r²SCAN single point, 2 runs (12 atoms): 14 s (36 k-points) and 27 s (120 k-points) on 4 vCPUs (AMD EPYC).", "Our DFT code, r²SCAN single point with band energies (12 atoms, 72 k-points, bands at 84 k-points): 18 s on 16 vCPUs (AMD EPYC).", "Our DFT code, r²SCAN single point with band energies (12 atoms, 72 k-points, bands at 4 k-points): 24 s on 4 vCPUs (AMD EPYC).", "Our DFT code, HSE06 single point (12 atoms, 60 k-points): 1.8 min on 16 vCPUs (AMD EPYC).", "Our DFT code, r²SCAN single point with band energies (12 atoms, 64 k-points, bands at 4 k-points): 17 s on 4 vCPUs (AMD EPYC).", "Our DFT code, r²SCAN DFPT Γ-point phonons, permittivity and Born charges with their ground state (12 atoms, 72 k-points, further k-points of its own for the field's response): 1.8 min on 16 vCPUs (AMD EPYC).", "pydefect, finite-size charge corrections, 44 runs: 2 to 5 s each on 4 vCPUs, summing to 1.7 min.", "Its runs, timed or not, include those on the perfect crystal, and the semilocal search for the defect's structures."]}}